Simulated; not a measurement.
{"formula": "Cu3WO6", "space_group": "Pa-3", "property": "phonon spectrum", "method": {"name": "harmonic phonons by finite displacements in r²SCAN", "program": "The DFT code for the forces and phonopy 4.13 for the interpolation, with our own scripts for the force constants and sums", "known_error": "In our tests of r²SCAN on magnetic insulators, mostly with a U, the highest optical frequency at Γ, without any longitudinal shift, was typically 1% from the measured one and at worst 35% (17 crystals), and the entropy, which lacks the spins' part, up to 22% too low (4)."}, "notes": ["The force constants are from frozen waves at 4 distinct wavevectors, on a superlattice that is at least 19 Å across.", "The LO–TO splitting is from Born charges and ε∞ found by perturbation theory with PBEsol+U, on the crystal as relaxed in PBEsol+U, with a U of 7 eV on Cu and 6.2 eV on W, so the longitudinal modes and the highest frequency are less sure than the rest.", "The optical frequencies at Γ are without the shift of the longitudinal modes.", "The sums over the modes are given whether or not the crystal survives to each temperature, and leave out anharmonicity, thermal expansion and the spins' part.", "An instability between the calculated wavevectors could be missed, as could a weak one to a uniform strain.", "The Debye temperature is that of a Debye spectrum with the same mean frequency, and can lie far from the usual one, which rests on the sound waves.", "The dispersion's lines are in the reciprocal axes of the conventional cell, and run from Γ up to the wave that doubles the primitive cell. A point with * is interpolated, which is least sure for the lowest branches, and can make a real mode imaginary. At ζ = 0 the longitudinal modes have their shift for that direction. Only the lowest and the highest modes are listed, and … stands for the rest.", "The values leave out spin–orbit coupling.", "The remaining notes are on the crystal's structure and ground state.", "r²SCAN can choose the wrong magnetic order, or give one to a crystal that really has none."], "caution": "The crystal's structure or ground state is in some doubt; see the notes after the results.", "values": {"has_imaginary_modes": false, "highest_frequency_cm-1": 867, "optical_frequencies_at_gamma_cm-1": [46, 46, 46, 47, 47, 47, 54, 54, 61, 61, 61, 67, 69, 69, 73, 73, 73, 89, 89, 89, 95, 96, 96, 98, 98, 98, 98, 98, 98, 103, 106, 106, 112, 112, 112, 115, 115, 115, 123, 133, 133, 137, 137, 137, 145, 145, 145, 154, 154, 154, 162, 162, 162, 162, 177, 177, 177, 178, 178, 178, 178, 179, 179, 188, 188, 188, 194, 194, 194, 200, 200, 206, 206, 206, 208, 208, 208, 208, 208, 216, 216, 216, 225, 225, 225, 237, 237, 237, 242, 242, 244, 244, 244, 246, 246, 246, 254, 255, 255, 255, 262, 262, 262, 266, 273, 273, 273, 274, 274, 275, 275, 275, 277, 286, 286, 286, 290, 301, 301, 301, 310, 337, 337, 337, 340, 340, 353, 353, 353, 356, 356, 356, 356, 356, 356, 358, 361, 361, 364, 364, 364, 418, 422, 422, 422, 427, 427, 427, 438, 441, 441, 441, 442, 442, 442, 453, 453, 455, 455, 455, 461, 461, 462, 462, 462, 470, 470, 478, 478, 478, 479, 479, 479, 485, 485, 488, 488, 488, 492, 502, 502, 502, 510, 510, 510, 511, 511, 511, 522, 534, 534, 534, 536, 536, 536, 542, 542, 547, 547, 550, 550, 550, 558, 558, 558, 606, 611, 611, 611, 611, 625, 625, 625, 733, 733, 736, 736, 736, 751, 751, 751, 765, 765, 765, 766, 766, 785, 785, 785, 849, 854, 854, 854, 861, 864, 864, 864], "highest_longitudinal_frequency_at_gamma_cm-1": 866, "frequencies_at_zone_boundary_cm-1": {"X": [41, 41, 44, 44, 47, 47, 47, 47, 57, 57, 61, 61, 63, 63, 68, 68, 70, 70, 70, 70, 74, 74, 82, 82, 96, 96, 98, 98, 100, 100, 105, 105, 108, 108, 108, 108, 111, 111, 123, 123, 125, 125, 127, 127, 130, 130, 144, 144, 149, 149, 154, 154, 156, 156, 163, 163, 164, 164, 170, 170, 173, 173, 180, 180, 185, 185, 187, 187, 193, 193, 195, 195, 197, 197, 201, 201, 205, 205, 212, 212, 214, 214, 221, 221, 225, 225, 230, 230, 234, 234, 237, 237, 238, 238, 239, 239, 246, 246, 249, 249, 251, 251, 258, 258, 260, 260, 268, 268, 275, 275, 277, 277, 282, 282, 284, 284, 287, 287, 290, 290, 299, 299, 304, 304, 338, 338, 342, 342, 349, 349, 350, 350, 357, 357, 358, 358, 359, 359, 359, 359, 361, 361, 366, 366, 419, 419, 423, 423, 424, 424, 428, 428, 438, 438, 444, 444, 451, 451, 453, 453, 458, 458, 459, 459, 461, 461, 463, 463, 473, 473, 477, 477, 479, 479, 481, 481, 487, 487, 488, 488, 496, 496, 500, 500, 502, 502, 510, 510, 513, 513, 517, 517, 536, 536, 538, 538, 541, 541, 543, 543, 548, 548, 548, 548, 557, 557, 562, 562, 609, 609, 611, 611, 621, 621, 625, 625, 735, 735, 739, 739, 741, 741, 745, 745, 766, 766, 775, 775, 777, 777, 792, 792, 851, 851, 856, 856, 864, 864, 865, 865], "R": [44, 44, 44, 44, 49, 49, 49, 49, 58, 58, 58, 58, 70, 70, 70, 70, 73, 73, 73, 73, 84, 84, 84, 84, 86, 86, 86, 86, 104, 104, 104, 104, 110, 110, 110, 110, 118, 118, 118, 118, 127, 127, 127, 127, 138, 138, 138, 138, 158, 158, 158, 158, 160, 160, 160, 160, 160, 160, 160, 160, 177, 177, 177, 177, 178, 178, 178, 178, 193, 193, 193, 193, 203, 203, 203, 203, 214, 214, 214, 214, 218, 218, 218, 218, 221, 221, 221, 221, 228, 228, 228, 228, 232, 232, 232, 232, 250, 250, 250, 250, 258, 258, 258, 258, 261, 261, 261, 261, 280, 280, 280, 280, 284, 284, 284, 284, 285, 285, 285, 285, 306, 306, 306, 306, 341, 341, 341, 341, 352, 352, 352, 352, 353, 353, 353, 353, 360, 360, 360, 360, 363, 363, 363, 363, 416, 416, 416, 416, 426, 426, 426, 426, 443, 443, 443, 443, 458, 458, 458, 458, 465, 465, 465, 465, 468, 468, 468, 468, 477, 477, 477, 477, 481, 481, 481, 481, 484, 484, 484, 484, 490, 490, 490, 490, 506, 506, 506, 506, 515, 515, 515, 515, 538, 538, 538, 538, 541, 541, 541, 541, 546, 546, 546, 546, 558, 558, 558, 558, 612, 612, 612, 612, 620, 620, 620, 620, 737, 737, 737, 737, 744, 744, 744, 744, 761, 761, 761, 761, 789, 789, 789, 789, 852, 852, 852, 852, 866, 866, 866, 866], "M": [45, 45, 45, 45, 54, 54, 54, 54, 59, 59, 59, 59, 63, 63, 63, 63, 70, 70, 70, 70, 79, 79, 79, 79, 92, 92, 92, 92, 105, 105, 105, 105, 113, 113, 113, 113, 116, 116, 116, 116, 125, 125, 125, 125, 136, 136, 136, 136, 154, 154, 154, 154, 159, 159, 159, 159, 166, 166, 166, 166, 175, 175, 175, 175, 182, 182, 182, 182, 192, 192, 192, 192, 202, 202, 202, 202, 211, 211, 211, 211, 219, 219, 219, 219, 224, 224, 224, 224, 235, 235, 235, 235, 239, 239, 239, 239, 244, 244, 244, 244, 254, 254, 254, 254, 264, 264, 264, 264, 276, 276, 276, 276, 285, 285, 285, 285, 289, 289, 289, 289, 301, 301, 301, 301, 342, 342, 342, 342, 349, 349, 349, 349, 355, 355, 355, 355, 361, 361, 361, 361, 364, 364, 364, 364, 418, 418, 418, 418, 426, 426, 426, 426, 443, 443, 443, 443, 454, 454, 454, 454, 458, 458, 458, 458, 467, 467, 467, 467, 474, 474, 474, 474, 484, 484, 484, 484, 487, 487, 487, 487, 492, 492, 492, 492, 509, 509, 509, 509, 513, 513, 513, 513, 539, 539, 539, 539, 542, 542, 542, 542, 545, 545, 545, 545, 560, 560, 560, 560, 610, 610, 610, 610, 622, 622, 622, 622, 738, 738, 738, 738, 741, 741, 741, 741, 766, 766, 766, 766, 787, 787, 787, 787, 852, 852, 852, 852, 866, 866, 866, 866]}, "dispersion_cm-1": {"(ζ, 0, 0)": {"ζ = 0": [0, 0, 0, 46, 46, 46, 47, 47, 47, 54, 54, 61, 61, 61, 67, 69, 69, 73, 73, 74, 89, 89, 89, 95, 96, 96, 98, 98, 98, 98, 98, "…", 849, 854, 854, 861, 864, 864, 864, 866], "ζ = 1/4*": [25, 25, 43, 44, 45, 45, 46, 49, 51, 52, 57, 61, 63, 63, 64, "…", 861, 864, 864, 865, 865], "ζ = 1/2": [41, 41, 44, 44, 47, 47, 47, 47, 57, 57, 61, 61, 63, 63, 68, 68, 70, 70, 70, 70, 75, 75, 82, 82, 96, 96, 98, 98, 100, 100, "…", 792, 792, 851, 851, 856, 856, 864, 864, 865, 865]}, "(ζ, ζ, 0)": {"ζ = 0": [0, 0, 0, 46, 46, 46, 47, 47, 47, 54, 54, 61, 61, 61, 67, 69, 69, 73, 73, 74, 89, 89, 89, 95, 96, 96, 98, 98, 98, 98, 98, "…", 849, 854, 854, 861, 864, 864, 864, 866], "ζ = 1/4*": [32, 35, 43, 44, 46, 47, 50, 50, 52, 57, 59, 61, 64, 64, 66, "…", 858, 864, 865, 865, 866], "ζ = 1/2": [45, 45, 45, 45, 54, 54, 54, 54, 59, 59, 59, 59, 63, 63, 63, 63, 70, 70, 70, 70, 79, 79, 79, 79, 92, 92, 92, 92, 105, 105, 105, 105, 113, 113, 113, 113, 116, 116, 116, 116, 125, 125, 125, 125, 136, 136, 136, 136, 154, 154, 154, 154, 159, 159, 159, 159, 166, 166, 166, 166, "…", 741, 741, 741, 741, 766, 766, 766, 766, 787, 787, 787, 787, 853, 853, 853, 853, 866, 866, 866, 866]}, "(ζ, ζ, ζ)": {"ζ = 0": [0, 0, 0, 46, 46, 46, 47, 47, 47, 54, 54, 61, 61, 61, 67, 69, 69, 73, 73, 74, 89, 89, 89, 95, 96, 96, 98, 98, 98, 98, 98, "…", 849, 854, 854, 861, 864, 864, 864, 866], "ζ = 1/4*": [38, 38, 44, 44, 46, 48, 53, 53, 54, 54, 60, 60, 62, 66, 68, 68, 71, 72, 72, 72, 80, 82, 82, "…", 853, 853, 856, 864, 865, 865, 867], "ζ = 1/2": [44, 44, 44, 44, 49, 49, 49, 49, 58, 58, 58, 58, 70, 70, 70, 70, 73, 73, 73, 73, 84, 84, 84, 84, 86, 86, 86, 86, 104, 104, 104, 104, 110, 110, 110, 110, 118, 118, 118, 118, 127, 127, 127, 127, 138, 138, 138, 138, 158, 158, 158, 158, 160, 160, 160, 160, 160, 160, 160, 160, "…", 744, 744, 744, 744, 761, 761, 761, 761, 789, 789, 789, 789, 852, 852, 852, 852, 866, 866, 866, 866]}}, "density_of_states": {"bin_width_cm-1": 50, "percent_of_modes": [3, 9, 8, 10, 11, 9, 4, 6, 5, 11, 8, 2, 3, 0, 3, 3, 0, 3]}, "mean_frequency_cm-1": 348, "mean_frequency_by_element_cm-1": {"Cu": 184, "W": 191, "O": 457}, "debye_temperature_of_the_mean_frequency_K": 668, "widest_gap_cm-1": 108, "branch_groups": [{"branches": 124, "range_cm-1": [0, 310], "kinetic_energy_percent": {"Cu": 53, "O": 29, "W": 17}}, {"branches": 20, "range_cm-1": [337, 367], "kinetic_energy_percent": {"O": 93}}, {"branches": 48, "range_cm-1": [416, 522], "kinetic_energy_percent": {"O": 91}}, {"branches": 12, "range_cm-1": [534, 550], "kinetic_energy_percent": {"O": 93}}, {"branches": 4, "range_cm-1": [557, 577], "kinetic_energy_percent": {"O": 92}}, {"branches": 8, "range_cm-1": [606, 625], "kinetic_energy_percent": {"O": 95}}, {"branches": 8, "range_cm-1": [733, 751], "kinetic_energy_percent": {"O": 91}}, {"branches": 8, "range_cm-1": [761, 806], "kinetic_energy_percent": {"O": 91}}, {"branches": 8, "range_cm-1": [849, 867], "kinetic_energy_percent": {"O": 98}}], "zero_point_energy_meV_per_atom": 64.7, "vibrational_free_energy_meV_per_atom": {"50 K": 64, "100 K": 62, "200 K": 51, "298 K": 33, "600 K": -60, "1000 K": -238}, "vibrational_entropy_J_per_K_mol_atoms": {"50 K": 2.1, "100 K": 6.2, "200 K": 14.5, "298 K": 21.5, "600 K": 36.5, "1000 K": 48.6}, "isochoric_heat_capacity_J_per_K_mol_atoms": {"50 K": 3.7, "100 K": 8.6, "200 K": 15.5, "298 K": 19.2, "600 K": 23.1, "1000 K": 24.2}, "isochoric_specific_heat_at_298_K_J_per_g_K": 0.409, "mean_on_site_force_constant_N_per_m": {"Cu": 177, "W": 727, "O": 232}, "rms_displacement_along_one_axis_at_298_K_Å": {"Cu": 0.11, "W": 0.063, "O": 0.083}, "rms_displacement_along_one_axis_at_0_K_Å": {"Cu": 0.047, "W": 0.028, "O": 0.055}}, "structure": {"cell": {"a": 9.777}, "sites": [["Cu", "24d", 0.0969, 0.2481, 0.8602], ["W", "8c", 0.384, 0.384, 0.384], ["O", "24d", 0.0385, 0.1951, 0.5552], ["O", "24d", 0.09, 0.7193, 0.6965]], "relaxed_in": "r²SCAN", "starting_structure": "a measured one from the Crystallography Open Database"}, "ground_state": {"method": "r²SCAN", "program": "dft", "energy_above_hull_meV_per_atom": 32, "magnetic_order": "antiferromagnetic"}, "notes_on_the_results": {"notes": ["The zone's boundary is listed only where a wave doubles the cell. The softest mode there has 75% of its kinetic energy on Cu and 18% on W. Cu moves furthest.", "The forces are those of its calculated antiferromagnetic order at 0 K.", "The remaining notes are on the crystal's structure and ground state.", "Without a U, the gap in r²SCAN of a compound with moments on an open d shell can be several times too narrow."]}, "run_times": {"this_property": ["r²SCAN single point, 91 runs (spin-polarised): from 68 s (80 atoms, 32 k-points) to 12 min (160 atoms, 16 k-points) on 16 vCPUs (AMD EPYC), summing to 12 h.", "PBEsol+U single point, 3 runs (80 atoms, spin-polarised): from 40 s (3×3×3 k-mesh) to 1.7 min (54 k-points) on 16 vCPUs (AMD EPYC), summing to 3.1 min.", "PBEsol+U search for the lowest filling of the orbitals (80 atoms, 4 k-points, spin-polarised, light settings): 2.9 min on 4 vCPUs (AMD EPYC).", "PBEsol+U relaxation (80 atoms, 3×3×3 k-mesh, spin-polarised, 7 steps): 99 s on 16 vCPUs (AMD EPYC).", "PBEsol+U single point with band energies, 2 runs (80 atoms, 54 k-points, spin-polarised): 2.1 min (bands at 15 k-points) and 2.5 min (bands at 20 k-points) on 16 vCPUs (AMD EPYC).", "PBEsol+U DFPT permittivity and Born charges with their ground state (80 atoms, 3×3×3 k-mesh, 4×4×4 k-mesh for the field's response in a reduced basis, spin-polarised): 16 min on 32 vCPUs (AMD EPYC).", "phonopy, phonon spectrum and thermal properties from given force constants (80 atoms): 27 s on 4 vCPUs (Intel Xeon).", "phonopy, phonon density of states from given force constants (80 atoms): 5 s on 4 vCPUs (Intel Xeon).", "phonopy, phonon dispersion from given force constants (80 atoms): 6 s on 4 vCPUs (Intel Xeon).", "Together these used 204 vCPU-hours."]}}